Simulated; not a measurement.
{"formula": "Y2CoAl3", "space_group": "P6_3/mmc", "property": "orbital make-up of the electronic states", "method": {"name": "r²SCAN, with Löwdin's projections of the states", "program": "our DFT code", "known_error": "In our tests on 61 crystals, our DFT code and VASP agreed within 0.05 eV on a centre and 1 point on a share nine times in ten, but another choice of orbitals often changes a share by 10 to 60% of itself, and typically moves a centre by 0.1 eV, or by 0.3 for an early metal's d and 0.7 for a metal's p."}, "notes": ["Our DFT code projects the states on free atoms' orbitals, made orthogonal by Löwdin's method, and our own script averages over energy, so counts and shares are approximate.", "A shell's centre is the mean energy of the middle 80% of its filled states, over all its element's atoms, and its marks are the means around their 10% and 90% points. Its count includes its share of the bonds, so a formally empty shell has one too.", "Energies are from the Fermi level, and states are counted down to −12 eV, or −17 for Y 4d and Al 3p. A shell may have gaps between its marks, so its centre is a mean and needn't be a level. Weight in a distant band can pull a mark far out, and the centre too.", "Densities of states are of both spins, and are converged to about 5%, except beside narrow peaks and in dips. Those at the Fermi level are averaged over about 0.1 eV, so beside a steep edge they take in its tail.", "The rest of the states lies in shells that aren't named, such as most elements' outer s, or in no orbital, as between the atoms. Most metals' empty p shells aren't projected on, so their neighbours' counts and shares take in part of that weight.", "The d shell of Y is wide enough to take in part of the neighbours' states, so its weight in the filled states and at the Fermi level can be too high.", "The remaining notes are on the crystal's structure and ground state.", "r²SCAN puts the magnetic metals Cr, Fe and Co too low in energy beside many of their compounds, so one that has been made can seem unstable, most of all where that element is among its competing phases.", "r²SCAN can give a metal moments that are too large, or that the real one lacks, and can choose the wrong order."], "caution": "The crystal's structure or ground state is in some doubt; see the notes after the results.", "structure": {"cell": {"a": 5.485, "c": 8.694}, "sites": [["Y", "4f", "1/3", "2/3", 0.059], ["Co", "2a", 0, 0, 0], ["Al", "6h", 0.8367, 0.6734, 0.25]], "relaxed_in": "r²SCAN", "starting_structure": "a calculated one from the Alexandria database"}, "values": {"filled_shells": {"Y 4d": {"electrons_per_atom": 2.2, "centre_eV": -2.0, "lower_mark_eV": -5.3, "upper_mark_eV": -0.4}, "Co 3d": {"electrons_per_atom": 7.8, "centre_eV": -1.81, "lower_mark_eV": -3.0, "upper_mark_eV": -0.6}, "Al 3p": {"electrons_per_atom": 2.4, "centre_eV": -2.83, "lower_mark_eV": -6.5, "upper_mark_eV": -0.7}}, "states_at_the_fermi_level_per_eV_per_atom": 0.5, "mean_states_per_eV_per_atom_in_ranges_from_the_fermi_level": {"−1.5 to 0 eV": 0.83, "−0.3 to 0 eV": 0.46, "0 to 0.3 eV": 0.56, "0 to 1.5 eV": 0.66}, "shares_at_the_fermi_level_percent": {"Y 4d": 48, "Al 3p": 21, "Co 3d": 19, "the rest": 13}, "states_at_the_fermi_level_per_eV_per_atom_of_its_element": {"Y 4d": 0.71, "Co 3d": 0.58, "Al 3p": 0.2}}, "ground_state": {"method": "r²SCAN", "program": "our DFT code", "energy_above_hull_meV_per_atom": 12, "magnetic_order": "antiferromagnetic"}, "notes_on_the_results": {"notes": ["Within 1.5 eV of the Fermi level the density of states, per eV and atom and averaged over about 0.1 eV, is highest (1.09) at −1.05 eV. Within 1.5 eV of the Fermi level it is lowest (0.31) at the upper end of that range.", "The remaining notes are on the crystal's structure and ground state.", "A non-collinear magnetic order, of which none was calculated, is likely to be lower.", "In its magnetic order, a distortion strains the crystal by up to 0.3%, which is averaged out in the structure that is given."]}, "run_times": {"this_property": ["Our DFT code, r²SCAN single point with density of states (24 atoms, 112 k-points, 672-point k-mesh for the density of states, spin-polarised): 78 s on 16 vCPUs (AMD EPYC)."]}}